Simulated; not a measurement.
{"material": "amorphous SiO₂/largely crystalline HfO₂ with an oxide layer of 50% Sc and 50% V", "family": "dipole layers between amorphous silica and largely crystalline hafnia", "design": {"dopant": "Sc", "codopant": "V", "share": 50}, "added_cations_1e14_per_cm2": {"Sc": 3.63, "V": 3.63}, "method": "Learned potentials made this structure. NEP89 quenched the two films, and PET-MAD relaxed them, and then, with every mass set to 25 u, melted the middle of the stack at 5000 K, held it at 3200 K for 4.5 ps, cooled it to 1400 K in 9 ps and then to 100 K, and relaxed it. r²SCAN at 500 eV (PAW, Γ point, dipole correction) then relaxed it for up to 12 steps, towards 0.12 eV/Å. Atoms tagged 0 stayed where the potentials put them, and those tagged 2 moved as one body. The undoped stacks' and crystalline oxides' values were calculated beforehand in the DFT code, with the same PAW files. A threshold shift is the vacuum step of a blank, which is the same stack with a layer of HfO₂, less this stack's.", "check_against_measurements": "This method missed its check: for six elements, differences between mean shifts were 0.32 V off, where 0.25 was allowed and predicting no change gives 0.44. That supports a large change's direction, and not its size. The other quantities are unchecked. Measured with Sc alone, in other stacks: −0.05 V for a whole film of its oxide, with fixed charge taken out (Adachi et al., ECS Transactions 11(4), 157, 2007). No measured shift was compared for V.", "limits": "There is no silicon channel, gate metal or fixed charge, and the layer was put at the interface by hand. The potentials have no explicit long-range electrostatics. PET-MAD's energies favour large dipoles more than r²SCAN's do, so it probably exaggerates differences between layers. The slab's free faces can set its gap. The melt's height is fixed by an assumed volume for each oxide, which the added thickness mostly repeats.", "note": "This is one small glass. Its step scatters from glass to glass by 0.6 to 1.2 V, depending on the layer, so only the mean of many is a prediction. A state's shares are as the DFT code divides it among the atoms, and another division would give other shares.", "zero_of_the_shifts": "The blank only adds HfO₂ to HfO₂, which should shift nothing, yet its vacuum step lies 0.26 ± 0.05 V from that of the stack with no layer, for an unknown cause. So the zero of these shifts is unsure by about that much, and those from the blank were mostly more negative than the measured ones. This layer's mean shift is negative from the blank and positive from the stack with no layer, so the calculation doesn't show which way it moves a threshold.", "threshold_shift_of_all_cells_V": {"mean": -0.174, "standard_error": 0.071, "cells": 126, "mean_from_the_stack_with_no_layer": 0.092}, "r2SCAN": {"vacuum_step_hafnia_less_silica_eV": -1.561, "slab_gap_eV": 2.046, "highest_filled_state_shares": {"O": 0.95, "Si": 0.03, "Hf": 0.0, "Sc": 0.01, "V": 0.0}, "lowest_empty_state_shares": {"O": 0.26, "Si": 0.0, "Hf": 0.04, "Sc": 0.0, "V": 0.7}, "threshold_shift_V": 0.036, "largest_force_left_eV_per_angstrom": 0.065, "dopants": {"Sc": {"effective_coordination_number": 4.69, "oxygen_bond_angstrom": 2.043, "share_of_its_oxygens_on_Si": 0.37, "share_of_its_oxygens_on_Hf": 0.53}, "V": {"effective_coordination_number": 3.64, "oxygen_bond_angstrom": 1.732, "share_of_its_oxygens_on_Si": 0.06, "share_of_its_oxygens_on_Hf": 0.62}}, "Si_O_Si_bridges": 41, "oxygens_on_one_Si": 14, "O_O_bonds": 0}, "structure_from_the_learned_potentials": {"cell_angstrom": [10.5, 10.5, 29.0], "elements": "O Si Si O O O Si O O O O Si O Si Si O Si Si O O O Si Si O O O O O O O O O Si O O O Si Si O O O Si O O O O Si O Si O Si O O O O Si O O Si Si O O Si Si O O Si O Si O O O Hf O O Hf O O Hf O O O Hf Hf Hf O O Hf O O Hf O O Hf O O O Hf O O O O O O Hf Hf O O O O O O O O O O O Hf Hf O O O O O O Hf Hf O O Hf O O Hf Hf Hf O O O O Hf O Hf Hf Hf O O Sc O O V Sc O O O Sc V O O O V O O O O O V Sc O", "tags": "110111100111101011111011101101111001010000000011000001100111110010010000122122112221122122111222111111122111211212221221112122122211222221111221111111111111111111111111", "positions_angstrom": [[1.796, 2.574, 9.131], [1.648, 8.198, 9.255], [0.545, 3.571, 8.662], [4.34, 7.256, 12.688], [0.07, 4.408, 9.928], [8.573, 4.384, 11.549], [3.211, 6.511, 13.615], [4.433, 6.752, 5.075], [5.133, 9.379, 5.571], [6.532, 7.069, 14.145], [4.855, 5.518, 9.286], [9.541, 5.375, 10.724], [10.395, 3.112, 16.313], [8.955, 9.348, 6.711], [6.76, 9.481, 11.254], [5.259, 4.156, 5.131], [7.16, 1.414, 13.195], [5.934, 6.865, 12.68], [6.655, 0.03, 12.463], [4.422, 1.636, 9.634], [10.114, 6.328, 11.868], [8.358, 6.497, 7.965], [1.092, 0.085, 10.767], [6.752, 2.677, 12.225], [3.344, 3.369, 11.259], [4.256, 7.725, 7.512], [8.748, 6.293, 9.559], [0.735, 2.953, 13.688], [6.817, 6.023, 7.889], [2.132, 1.231, 11.26], [6.41, 4.383, 14.964], [0.466, 9.829, 12.056], [5.703, 0.688, 9.234], [9.848, 2.943, 7.687], [9.446, 10.3, 7.925], [9.458, 8.462, 13.622], [4.066, 5.213, 5.509], [2.98, 2.218, 10.222], [5.896, 3.523, 7.541], [5.955, 1.586, 5.616], [10.474, 4.151, 5.398], [6.244, 3.152, 5.995], [1.408, 8.662, 7.748], [2.59, 8.597, 5.508], [10.284, 9.016, 5.786], [8.441, 7.936, 7.285], [7.0, 4.1, 11.483], [10.216, 0.756, 10.075], [6.064, 0.06, 6.229], [7.864, 3.404, 5.809], [1.165, 8.214, 6.215], [2.559, 4.74, 5.061], [1.379, 4.453, 7.564], [7.377, 1.077, 9.279], [2.121, 9.612, 9.953], [1.242, 4.994, 6.013], [0.971, 6.608, 6.044], [2.62, 6.87, 9.222], [0.359, 3.904, 14.983], [8.821, 0.24, 9.386], [5.634, 9.864, 10.177], [6.758, 3.976, 9.875], [9.262, 3.897, 6.473], [3.867, 6.323, 8.302], [1.991, 7.372, 14.246], [5.434, 0.229, 7.729], [4.122, 8.143, 5.914], [0.24, 7.966, 9.939], [6.134, 4.733, 8.602], [9.126, 5.378, 7.115], [7.634, 10.082, 6.072], [3.843, 5.244, 7.108], [2.597, 3.501, 13.096], [5.572, 7.641, 22.122], [5.571, 10.364, 21.929], [0.45, 2.499, 18.117], [9.072, 7.64, 22.121], [7.324, 5.154, 23.883], [3.096, 5.152, 16.62], [4.494, 3.642, 16.813], [9.074, 10.364, 21.929], [0.321, 2.714, 23.933], [9.072, 3.861, 23.51], [8.829, 4.478, 19.862], [9.22, 10.39, 19.553], [3.821, 5.155, 23.884], [9.07, 2.39, 22.121], [3.644, 7.742, 18.591], [3.821, 7.963, 23.936], [7.321, 2.713, 23.939], [10.358, 7.34, 18.631], [0.477, 6.33, 20.299], [1.904, 4.451, 15.254], [9.073, 9.11, 23.512], [0.322, 7.963, 23.935], [0.323, 10.405, 23.886], [8.707, 1.179, 13.514], [2.032, 4.98, 19.787], [2.075, 6.375, 18.221], [2.506, 5.369, 12.731], [5.508, 1.261, 18.433], [7.273, 6.171, 20.345], [3.872, 6.396, 20.164], [0.321, 5.155, 23.884], [2.072, 3.86, 23.51], [0.076, 7.199, 14.753], [4.289, 6.876, 16.952], [8.945, 5.86, 18.469], [7.322, 10.403, 23.886], [6.941, 2.695, 16.868], [6.95, 3.529, 19.66], [9.074, 5.114, 21.926], [3.857, 1.101, 20.327], [2.073, 10.363, 21.929], [5.572, 5.115, 21.927], [5.572, 2.39, 22.123], [7.35, 0.663, 20.274], [5.572, 3.861, 23.51], [7.321, 6.526, 22.41], [0.005, 0.433, 17.658], [0.414, 9.067, 19.644], [2.183, 1.015, 15.97], [2.072, 2.389, 22.121], [2.389, 9.257, 17.789], [3.822, 2.714, 23.936], [3.822, 1.274, 22.412], [5.607, 4.984, 19.869], [7.322, 7.962, 23.937], [2.071, 5.114, 21.927], [2.072, 9.11, 23.511], [0.332, 3.84, 19.744], [3.696, 9.164, 20.022], [0.321, 6.525, 22.409], [5.573, 9.111, 23.512], [0.32, 1.275, 22.411], [2.072, 7.641, 22.119], [3.822, 10.404, 23.887], [0.627, 9.564, 15.327], [4.072, 5.8, 14.823], [2.015, 10.35, 19.814], [8.578, 8.405, 19.069], [7.321, 1.275, 22.412], [3.821, 6.526, 22.409], [5.447, 10.324, 19.862], [0.019, 7.395, 16.688], [10.043, 5.272, 14.685], [3.804, 2.426, 18.526], [8.974, 2.587, 18.802], [2.155, 1.357, 18.502], [5.541, 3.055, 15.312], [10.105, 10.362, 13.784], [5.825, 8.441, 18.863], [6.196, 5.826, 18.104], [2.146, 3.837, 17.974], [9.679, 8.174, 11.539], [7.292, 1.914, 18.251], [0.276, 1.05, 20.282], [6.328, 1.63, 14.59], [4.187, 3.024, 14.238], [7.198, 7.307, 18.401], [3.884, 3.883, 19.856], [6.731, 7.93, 11.687], [8.274, 9.551, 10.486], [7.996, 0.428, 17.869], [6.161, 5.35, 12.1], [1.377, 10.318, 16.675], [5.953, 6.283, 15.786], [7.37, 7.568, 16.799]]}, "structure_after_r2SCAN": {"cell_angstrom": [10.5, 10.5, 29.0], "elements": "O Si Si O O O Si O O O O Si O Si Si O Si Si O O O Si Si O O O O O O O O O Si O O O Si Si O O O Si O O O O Si O Si O Si O O O O Si O O Si Si O O Si Si O O Si O Si O O O Hf O O Hf O O Hf O O O Hf Hf Hf O O Hf O O Hf O O Hf O O O Hf O O O O O O Hf Hf O O O O O O O O O O O Hf Hf O O O O O O Hf Hf O O Hf O O Hf Hf Hf O O O O Hf O Hf Hf Hf O O Sc O O V Sc O O O Sc V O O O V O O O O O V Sc O", "tags": "110111100111101011111011101101111001010000000011000001100111110010010000122122112221122122111222111111122111211212221221112122122211222221111221111111111111111111111111", "positions_angstrom": [[1.802, 2.569, 9.107], [1.65, 8.206, 9.254], [0.545, 3.571, 8.662], [4.534, 7.37, 12.692], [0.104, 4.428, 9.922], [8.625, 4.365, 11.532], [3.407, 6.59, 13.586], [4.433, 6.752, 5.075], [5.133, 9.379, 5.571], [6.756, 7.067, 14.1], [4.857, 5.517, 9.285], [9.568, 5.388, 10.714], [10.61, 3.16, 16.253], [8.955, 9.348, 6.711], [6.834, 9.502, 11.223], [5.259, 4.156, 5.131], [7.229, 1.422, 13.154], [6.101, 6.895, 12.656], [6.726, 0.03, 12.446], [4.443, 1.634, 9.628], [10.133, 6.343, 11.862], [8.358, 6.497, 7.965], [1.11, 0.123, 10.727], [6.784, 2.683, 12.204], [3.38, 3.409, 11.184], [4.256, 7.725, 7.512], [8.762, 6.297, 9.556], [0.862, 3.08, 13.612], [6.817, 6.023, 7.889], [2.165, 1.248, 11.231], [6.605, 4.374, 14.872], [0.46, 9.878, 12.008], [5.725, 0.698, 9.226], [9.848, 2.943, 7.687], [9.446, 10.3, 7.925], [9.569, 8.504, 13.635], [4.066, 5.213, 5.509], [2.997, 2.229, 10.187], [5.896, 3.523, 7.541], [5.955, 1.586, 5.616], [10.474, 4.151, 5.398], [6.244, 3.152, 5.995], [1.408, 8.662, 7.748], [2.59, 8.597, 5.508], [10.284, 9.016, 5.786], [8.441, 7.936, 7.285], [7.05, 4.104, 11.463], [10.246, 0.822, 10.033], [6.064, 0.06, 6.229], [7.864, 3.404, 5.809], [1.165, 8.214, 6.215], [2.559, 4.74, 5.061], [1.379, 4.453, 7.564], [7.392, 1.108, 9.262], [2.132, 9.624, 9.938], [1.242, 4.994, 6.013], [0.971, 6.608, 6.044], [2.62, 6.875, 9.222], [0.526, 3.994, 14.936], [8.848, 0.291, 9.366], [5.686, 9.866, 10.168], [6.782, 3.979, 9.864], [9.262, 3.897, 6.473], [3.867, 6.323, 8.302], [2.194, 7.436, 14.244], [5.434, 0.229, 7.729], [4.122, 8.143, 5.914], [0.238, 7.995, 9.937], [6.134, 4.733, 8.602], [9.126, 5.378, 7.115], [7.634, 10.082, 6.072], [3.843, 5.244, 7.108], [2.727, 3.61, 13.032], [5.834, 7.593, 22.05], [5.833, 10.317, 21.857], [0.7, 2.511, 18.036], [9.334, 7.593, 22.049], [7.586, 5.107, 23.812], [3.298, 5.167, 16.555], [4.703, 3.646, 16.724], [9.336, 10.316, 21.857], [0.583, 2.666, 23.862], [9.334, 3.814, 23.438], [9.088, 4.472, 19.775], [9.465, 10.361, 19.497], [4.083, 5.108, 23.812], [9.332, 2.342, 22.049], [3.865, 7.743, 18.528], [4.083, 7.916, 23.864], [7.583, 2.665, 23.867], [10.627, 7.341, 18.587], [0.734, 6.302, 20.243], [2.088, 4.524, 15.178], [9.335, 9.063, 23.44], [0.584, 7.915, 23.863], [0.584, 10.358, 23.814], [8.784, 1.235, 13.448], [2.282, 4.963, 19.718], [2.29, 6.392, 18.162], [2.702, 5.481, 12.662], [5.766, 1.228, 18.352], [7.539, 6.148, 20.272], [4.118, 6.382, 20.088], [0.583, 5.108, 23.812], [2.334, 3.813, 23.438], [0.269, 7.296, 14.731], [4.549, 6.815, 16.944], [9.222, 5.857, 18.392], [7.584, 10.356, 23.814], [7.17, 2.681, 16.782], [7.188, 3.518, 19.574], [9.335, 5.067, 21.854], [4.129, 1.081, 20.254], [2.334, 10.316, 21.857], [5.834, 5.067, 21.856], [5.834, 2.342, 22.051], [7.608, 0.64, 20.207], [5.834, 3.814, 23.439], [7.583, 6.478, 22.338], [0.277, 0.431, 17.598], [0.692, 9.054, 19.578], [2.4, 1.085, 15.952], [2.334, 2.342, 22.049], [2.654, 9.288, 17.698], [4.084, 2.666, 23.865], [4.083, 1.227, 22.34], [5.871, 4.981, 19.792], [7.584, 7.915, 23.866], [2.333, 5.067, 21.855], [2.334, 9.063, 23.439], [0.591, 3.823, 19.682], [3.95, 9.153, 19.952], [0.583, 6.477, 22.338], [5.835, 9.064, 23.44], [0.582, 1.227, 22.339], [2.333, 7.594, 22.047], [4.084, 10.357, 23.815], [0.865, 9.639, 15.2], [4.283, 5.852, 14.771], [2.271, 10.358, 19.738], [8.836, 8.399, 19.012], [7.583, 1.228, 22.34], [4.083, 6.478, 22.338], [5.712, 10.303, 19.782], [0.261, 7.525, 16.654], [10.222, 5.379, 14.711], [4.076, 2.407, 18.443], [9.226, 2.625, 18.702], [2.404, 1.401, 18.482], [5.688, 3.072, 15.222], [10.168, 10.406, 13.758], [6.084, 8.422, 18.794], [6.506, 5.805, 18.009], [2.376, 3.858, 17.891], [9.682, 8.192, 11.542], [7.55, 1.922, 18.163], [0.516, 1.024, 20.215], [6.401, 1.588, 14.561], [4.342, 3.102, 14.146], [7.463, 7.302, 18.318], [4.15, 3.884, 19.748], [6.906, 7.946, 11.653], [8.333, 9.604, 10.459], [8.276, 0.437, 17.802], [6.236, 5.375, 12.074], [1.616, 10.33, 16.582], [6.186, 6.257, 15.732], [7.629, 7.594, 16.726]]}, "run_times": ["melt and quench of 2 cells with the learned potential PET-MAD, 64 runs (168 atoms): 1,994 to 5,073 s each on 4 vCPUs (AMD EPYC, Intel Xeon).", "r²SCAN relaxation, 128 runs (168 atoms): 128 to 999 s each on 16 vCPUs (AMD EPYC, Intel Xeon).", "HSE06 single point, 4 runs (168 atoms): 721 to 1,553 s each on 16 vCPUs (AMD EPYC, Intel Xeon)."]}